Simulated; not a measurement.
{"formula": "C4H3N3", "space_group": "Pc", "property": "spin–orbit splittings at the band edges", "method": {"name": "r²SCAN with spin–orbit coupling", "program": "dft", "known_error": "In our tests on 11 semiconductors with no atom heavier than tellurium, r²SCAN's split-off energies were typically 5% under the measured ones (in Carrier and Wei, arXiv:cond-mat/0403409), while its gaps are usually too narrow, and its spin splittings have had only one test against measurement (Sakano et al., arXiv:1205.3005)."}, "notes": ["The bands, and so the gap, were made self-consistent with spin–orbit coupling, with no atom moved.", "Coordinates of k are in the reciprocal axes of the conventional cell.", "The remaining notes are on the crystal's structure and ground state.", "In a crystal of molecules, the gap in r²SCAN+rVV10 was typically 35 to 45% narrower than by G₀W₀ in our tests."], "structure": {"cell": {"a": 5.607, "b": 3.606, "c": 10.168, "beta": 97.26}, "sites": [["C", "2a", 0, 0.0751, 0], ["C", "2a", 0.3305, 0.1528, 0.4378], ["C", "2a", 0.3392, 0.1623, 0.5739], ["C", "2a", 0.5269, 0.3008, 0.6656], ["H", "2a", 0.056, 0.0358, 0.794], ["H", "2a", 0.4568, 0.2422, 0.3726], ["H", "2a", 0.8247, 0.2023, 0.9911], ["N", "2a", 0.1142, 0.0023, 0.3933], ["N", "2a", 0.1302, 0.018, 0.6119], ["N", "2a", 0.6808, 0.4162, 0.7414]], "relaxed_in": "r²SCAN+rVV10", "starting_structure": "a measured one from the Crystallography Open Database"}, "values": {"r²SCAN_gap_without_the_coupling_eV": 4.55, "r²SCAN_gap_with_the_coupling_eV": 4.55, "valence_top_at": "near k = (0.5, 0.22, 0)", "conduction_bottom_at": "Γ", "valence_spin_splitting_meV": 0, "conduction_spin_splitting_meV": 0, "conduction_spin_splitting_coefficient_α_eV_Å": "under 0.05"}, "ground_state": {"method": "r²SCAN+rVV10", "program": "dft", "energy_above_hull_meV_per_atom": 247, "magnetic_order": "none"}, "notes_on_the_results": {"notes": ["Without the coupling, neither edge is a threefold level that lies clear of the other bands, so no split-off energy is given.", "Spins at the valence edge: the band's two branches lie within 1 meV of each other. The edge is a valley away from the k-points at which time reversal makes them meet, so it has no linear coefficient.", "Spins at the conduction edge: the band's two branches lie within 1 meV of each other. Near Γ they have no splitting that is linear in k, or one with a coefficient under 0.05 eV Å.", "The remaining notes are on the crystal's structure and ground state.", "Its volume ends 5% smaller than in the measured structure from which it began. The calculation leaves out thermal and zero-point expansion."]}, "run_times": {"this_property": ["r²SCAN single point (20 atoms, 48 k-points): 9 s on 4 vCPUs (AMD EPYC).", "r²SCAN single point (20 atoms, 180 k-points): 8 s on 16 vCPUs (AMD EPYC).", "r²SCAN single point with band energies, 2 runs (20 atoms, 48 k-points): 8 s (bands at 51 k-points) and 9 s (bands at 83 k-points) on 16 vCPUs (AMD EPYC).", "r²SCAN+SOC single point with band energies (20 atoms, 48 k-points, with a search for the band edges over many further k-points): 25 s on 16 vCPUs (AMD EPYC).", "Together these used 14 vCPU-minutes."]}}